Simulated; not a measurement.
{"formula": "Mg3In", "space_group": "P6_3/mmc", "property": "surface energy and work function", "of": {"face": "(1 0 -1 1)", "termination": "2 Mg, with MgIn at 1.25 Å beneath it as cut"}, "method": {"name": "r²SCAN on a slab", "program": "dft", "known_error": "In our r²SCAN tests, work functions were 0.2 eV too low on average and up to 0.7 (37 faces of 16 crystals), and five elements' mean surface energies within 21% of measurement; compounds' are untested."}, "notes": ["The surface stress is rough: in our test on one face of a metal, it went from 0.8 to 1.9 N/m with the mesh and the thickness.", "The cut breaks 21.1 Mg–In (3.15 to 3.16 Å) and 21.1 Mg–Mg (3.14 to 3.16 Å) bonds per nm², for the two new faces together.", "The slab is bare and stoichiometric. A learned potential (PET-OMat) chose its cut and starting positions, from which r²SCAN relaxed it. A reconstruction may have been missed, and no other thickness was tried."], "values": {"surface_energy_J_per_m2": 0.69, "work_function_eV": 3.69, "tensile_surface_stress_averaged_over_directions_N_per_m": 1.2, "outer_atoms_move_out_from_slab_middle_A": {"Mg": -0.08}}, "structure": {"cell": {"a": 6.3, "c": 5.172}, "sites": [["Mg", "6h", 0.8329, 0.6658, 0.25], ["In", "2c", "1/3", "2/3", 0.25]], "relaxed_in": "r²SCAN", "starting_structure": "a calculated one from the Materials Project", "slab": {"atoms": 24, "thickness_A": 11.3, "surface_cell": {"a": 6.3, "b": 8.15, "gamma": 67.3}}}, "ground_state": {"method": "r²SCAN", "program": "dft", "energy_above_hull_meV_per_atom": 0, "magnetic_order": "none"}, "notes_on_the_results": {"notes": ["Another cut of this face gives 0.72 J/m²."]}, "run_times": {"this_property": ["The learned potential PET-OMat, first guess at the structure, which DFT may not use (8 atoms): 7 s on 4 vCPUs (AMD EPYC).", "The learned potential PET-OMat, screening and relaxations of candidate slabs, 3 runs (at most 112 atoms): from 39 s (1 face) to 2.1 min (12 faces) on 16 vCPUs (Intel Xeon), summing to 3.5 min.", "r²SCAN relaxation in a fixed cell, 5 runs (24 atoms, cell with vacuum): from 13 s to 23 s (both of those: 36 k-points, 4 steps) on 16 vCPUs (AMD EPYC), summing to 94 s.", "r²SCAN single point, 5 runs (24 atoms, cell with vacuum): from 11 s to 26 s (both of those: 81 k-points) on 16 vCPUs (AMD EPYC), summing to 99 s.", "r²SCAN single point, 3 runs (8 atoms): from 17 s (1,053 k-points) to 52 s (1,188 k-points) on 4 vCPUs (AMD EPYC), summing to 1.8 min.", "Together these used 1.9 vCPU-hours.", "These runs were for 5 cuts of its faces together."]}}